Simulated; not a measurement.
{"formula": "Cs2Tl3Pb", "space_group": "C2/c", "property": "orbital make-up of the electronic states", "method": {"name": "r²SCAN, with Löwdin's projections of the states", "program": "our DFT code", "known_error": "In our tests on 61 crystals, our DFT code and VASP agreed within 0.05 eV on a centre and 1 point on a share nine times in ten, but another choice of orbitals often changes a share by 10 to 60% of itself, and typically moves a centre by 0.1 eV, or by 0.3 for an early metal's d and 0.7 for a metal's p."}, "notes": ["Our DFT code projects the states on free atoms' orbitals, made orthogonal by Löwdin's method, and our own script averages over energy, so counts and shares are approximate.", "A shell's centre is the mean energy of the middle 80% of its filled states, over all its element's atoms, and its marks are the means around their 10% and 90% points. Its count includes its share of the bonds, so a formally empty shell has one too.", "Energies are from the Fermi level, and states are counted down to −17 eV. A shell may have gaps between its marks, so its centre is a mean and needn't be a level. Weight in a distant band can pull a mark far out, and the centre too.", "Densities of states are of both spins, and are converged to about 5%, except beside narrow peaks and in dips. Those at the Fermi level are averaged over about 0.1 eV, so beside a steep edge they take in its tail.", "The empty d shell of Cs isn't projected on, though those of Ca, Sr and Ba are. So the other atoms' figures take in part of that weight, and can read up to about a fifth higher than they would beside one of those three.", "The rest of the states lies in shells that aren't named, such as most elements' outer s, or in no orbital, as between the atoms. Most metals' empty p shells aren't projected on, so their neighbours' counts and shares take in part of that weight.", "These states are calculated without spin–orbit coupling, which would split Cs 5p, Pb 6p and Tl 6p."], "caution": "The crystal's structure or ground state is in some doubt; see the notes after the results.", "values": {"filled_shells": {"Cs 5p": {"electrons_per_atom": 5.9, "centre_eV": -10.31, "lower_mark_eV": -10.6, "upper_mark_eV": -10.1}, "Tl 6s": {"electrons_per_atom": 1.6, "centre_eV": -5.83, "lower_mark_eV": -8.4, "upper_mark_eV": -3.1}, "Tl 6p": {"electrons_per_atom": 1.8, "centre_eV": -2.17, "lower_mark_eV": -8.7, "upper_mark_eV": -0.3}, "Pb 6s": {"electrons_per_atom": 1.7, "centre_eV": -8.03, "lower_mark_eV": -10.2, "upper_mark_eV": -5.4}, "Pb 6p": {"electrons_per_atom": 2.6, "centre_eV": -1.78, "lower_mark_eV": -7.0, "upper_mark_eV": -0.5}}, "states_at_the_fermi_level_per_eV_per_atom": 0.35, "mean_states_per_eV_per_atom_in_ranges_from_the_fermi_level": {"−1.5 to 0 eV": 0.68, "−0.3 to 0 eV": 0.47, "0 to 0.3 eV": 0.4, "0 to 1.5 eV": 0.4}, "shares_at_the_fermi_level_percent": {"Tl 6p": 63, "Pb 6p": 24, "Tl 6s": 4, "Pb 6s": 1, "the rest": 8}, "states_at_the_fermi_level_per_eV_per_atom_of_its_element": {"Tl 6s": 0.029, "Tl 6p": 0.45, "Pb 6s": 0.021, "Pb 6p": 0.51}}, "structure": {"cell": {"a": 15.506, "b": 8.398, "c": 8.442, "beta": 105.79}, "sites": [["Cs", "8f", 0.1597, 0.0016, 0.08], ["Tl", "4e", 0, 0.2996, 0.25], ["Tl", "8f", 0.1184, 0.5003, 0.0592], ["Pb", "4e", 0, 0.6937, 0.25]], "relaxed_in": "r²SCAN", "starting_structure": "a calculated one from the Alexandria database"}, "ground_state": {"method": "r²SCAN", "program": "our DFT code", "energy_above_hull_meV_per_atom": 29, "magnetic_order": "none"}, "notes_on_the_results": {"notes": ["Within 1.5 eV of the Fermi level the density of states, per eV and atom and averaged over about 0.1 eV, is highest (1.08) at −0.90 eV. It stays above half of that from −1.58 to −0.63 eV, which reaches beyond those 1.5 eV. Within 1.5 eV of the Fermi level it is lowest (0.19) at +1.15 eV.", "The remaining notes are on the crystal's structure and ground state.", "Spin–orbit coupling takes the ground state's density of states at the Fermi level from 0.35 to 0.58 per eV per atom. So large a change may come from a sharp peak, and is then unreliable."]}, "run_times": {"this_property": ["Our DFT code, r²SCAN single point with density of states (12 atoms, 5×5×5 k-mesh, 648-point k-mesh for the density of states): 84 s on 16 vCPUs (Intel Xeon)."]}}